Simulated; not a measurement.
{"formula": "TaNiGe", "space_group": "Pnma", "property": "electric field gradients and quadrupole couplings", "method": {"name": "r²SCAN", "program": "our DFT code", "known_error": "In our tests on 74 crystals, 83 quadrupole couplings of various elements lay typically 10% from the measured ones, and within 25% four times in five, though small ones can be far off."}, "notes": ["The gradients are for atoms at rest. Vzz is the tensor's principal value of largest size. A coupling is the size of eQVzz/h, for the isotope's tabulated quadrupole moment Q (Stone, IAEA, INDC(NDS)-0833, 2021).", "Spin–orbit coupling is left out, which can move the gradients at and beside Ta. In our tests it moved some heavy elements' by next to nothing, and Bi's in Bi₂Se₃ by over half.", "The gradient at Ni is less sure than the known error says. In our repeats of gradients over 0.3 × 10²¹ V/m² that passed our other checks, our DFT code's and VASP's sizes differed by over a quarter at 17 of 48 sites of Ni and 12 of 44 of Ir, against 4% of all others."], "caution": "Some of these results are doubtful; see the notes after them.", "structure": {"cell": {"a": 6.26, "b": 3.746, "c": 7.15}, "sites": [["Ta", "4c", 0.0146, 0.25, 0.1763], ["Ni", "4c", 0.1636, 0.25, 0.5738], ["Ge", "4c", 0.2857, 0.25, 0.8866]], "relaxed_in": "r²SCAN", "starting_structure": "a calculated one from the Materials Project"}, "values": {"sites": {"Ta": {"Vzz_1e21_V_per_m2": 9.7, "asymmetry": 0.31, "isotope": "181Ta", "quadrupole_coupling_size_MHz": 744, "highest_NQR_line_MHz": 158}, "Ni": {"Vzz_1e21_V_per_m2": 2.15, "asymmetry": 0.46, "isotope": "61Ni", "quadrupole_coupling_size_MHz": 8.43, "highest_NQR_line_MHz": 4.36}, "Ge": {"Vzz_1e21_V_per_m2": 4.64, "asymmetry": 0.02, "Vzz_axis": "at 58° to its shortest bond (to Ni)", "isotope": "73Ge", "quadrupole_coupling_size_MHz": 22.0, "highest_NQR_line_MHz": 3.67}}}, "ground_state": {"method": "r²SCAN", "program": "our DFT code", "energy_above_hull_meV_per_atom": 0, "magnetic_order": "none"}, "notes_on_the_results": {"notes": ["Among the atoms of Ge, Vzz lies along 2 different directions.", "By Löwdin's projections, Ge's p orbital along the axis of Vzz holds 1.07 electrons, and the two across it 1.12 each on average. These counts move charge from anions to cations, so they compare only between sites with like neighbours, and to about 0.03 electron. In our tests an imbalance of under 0.2 electron followed the gradient poorly.", "At Ta and Ni, a coarser mesh of k-points may change the gradient by up to a quarter, or by 0.04 × 10²¹ V/m² where it is small."]}, "run_times": {"this_property": ["Our DFT code, r²SCAN single point with electric field gradients (12 atoms, 1,120 k-points): 17 s on 16 vCPUs (AMD EPYC).", "Our DFT code, r²SCAN single point with electric field gradients (12 atoms, 540 k-points): 23 s on 4 vCPUs (AMD EPYC).", "Our DFT code, r²SCAN single point (12 atoms, 540 k-points): 46 s on 4 vCPUs (AMD EPYC).", "Together these used 9.1 vCPU-minutes."]}}